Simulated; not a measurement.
{"step": "CH2CH(CH2)O* → CH2CHCH2* + O*", "face": "Ir(100)", "about": "Part of a network of reactions for the thermal atomic layer deposition of Ir on itself. The slab was cut from the crystal at rev-vdW-DF2's lattice (a = 3.859 Å), and is 7.7 Å thick, with its lowest 60% of atoms held. In rev-vdW-DF2 its surface energy is 22% above that of the lowest face that was tried, (111). In rev-vdW-DF2's tests of this slab with Cl, CO and an adatom, a finer k-mesh than the energies' moved an energy of adsorption by up to 0.009 eV (0.5%), a wider cell (where the site was the same) by 0.02 eV (0.9%), and more held layers by 0.06 eV (3.3%), where the percentages are of those energies' mean size. This face is as it was cut. A real clean Ir(100) takes on a denser, nearly hexagonal top layer, which many adsorbates undo, and which wasn't calculated.", "method": "Plane-wave PAW DFT in our DFT code. rev-vdW-DF2 made the structures and vibrations, from starts that learned potentials proposed, and r²SCAN+rVV10, optB88-vdW and RPBE are single points on those structures. optB88-vdW is close kin to rev-vdW-DF2, so their agreement shows little, and RPBE has no dispersion, so it binds large fragments too weakly. A star marks what is adsorbed. Each fragment is alone in its cell on a clean face, where a film that grows is crowded and rough. Energies are electronic, with no zero-point energy unless they say so. The slab is Ir80, with its lowest 48 atoms held, in a cell of 1.19 nm² by 25 Å, with a dipole correction. Its k-mesh is 2×2 shifted for structures and 3×3 shifted for energies, which are extrapolated from a Gaussian smearing of 0.2 eV. Each energy had a search for lower electronic states. rev-vdW-DF2's also tested for a magnet, and the other methods have spin only where it found one. Wavenumbers are with the slab held still, so by the reduced mass the stretch of a bond to one of its atoms is too low, by up to about half where that atom is much the lighter. Reactants and products are each at their lowest found, and apart, from runs that aren't among those timed here. Atoms count as bonded within 1.22 times the sum of their covalent radii plus 0.1 Å, and hollows of different stacking aren't told apart.", "search": "The learned potential PET-MAD began 18 scans and 40 guesses with the bonds half made, and refined the lowest, which it also tried at 24 other places. Another learned potential climbed from 32 copies of the lowest tops. DFT tried 1 of the lowest paths, and a lower one may exist. Moves between sites and conformers are taken to be faster than the step. One calculator jumped between all these structures, which is the likely cause of any warning on its trajectory's energy.", "known_errors": ["Against 15 barriers of small molecules on Ru, Rh, Ir and NiAl, derived from measurements (three are those of functionals that match molecular beams, one of them RPBE), the mean absolute error was 0.41 eV (46% of the mean size) in rev-vdW-DF2, 0.50 (55%) in r²SCAN+rVV10, 0.35 (39%) in optB88-vdW and 0.16 (18%) in RPBE. On average rev-vdW-DF2 put the 7 from the gas 0.56 eV (77%) too low, the 5 splittings on the surface 0.29 eV (31%) too low and the 3 recombinations 0.28 eV (22%) too high. In rev-vdW-DF2, 29 differences between them of over 0.2 eV (0.87 on average) were 58% off, and 86% had the right sign. So rev-vdW-DF2 missed our pass mark (0.2 eV and 25%, with differences under 50% off and 85% right in sign). RPBE met it. Trends between faces are barely tested. No measured case had a halogen, a precursor or a large ligand, or was on Mo or a silicide.", "A random 162 steps were searched again on PET-MAD alone, about three times as hard and from another seed. In rev-vdW-DF2 its top was over 0.1 eV lower (about 14% of a typical barrier) in 24, and that much higher in 11. Only 10 of the lower ones were converged saddles that lead to the products, and those were at most 0.5 eV lower.", "As a test of the program alone, VASP made r²SCAN+rVV10 single points on the same structures for 1099 steps of smaller fragments without spin. Its barriers differed from our DFT code's by a mean 0.004 eV (0.6% of their mean size), and by at most 0.03."], "outcome": "The top is a saddle that was converged on DFT's forces, with a negative curvature along its mode. DFT relaxations from its two sides gave the structures before and after it. Those could stop at 0.05 eV/Å, so either may be a shelf and no true minimum.", "top_above_the_reactants_eV": {"rev-vdW-DF2": 0.63, "r²SCAN+rVV10": 0.7, "optB88-vdW": 0.58, "RPBE": 0.59, "range": "0.12 eV, 19% of their mean size (0.12 eV without RPBE)"}, "reaction_energy_eV": {"rev-vdW-DF2": -0.24, "r²SCAN+rVV10": -0.22, "optB88-vdW": -0.25, "RPBE": -0.32, "range": "0.10 eV, 39% of their mean size (0.03 eV without RPBE)", "signs": "agree"}, "rates": {"about": "By transition-state theory, at kT/h over the highest in free energy of the top and the two sides, with no tunnelling, diffusion or count of equivalent paths. Where two fragments meet, a constant is per site, and is to be multiplied by both coverages. The adsorbate's atoms vibrate harmonically on a rigid slab, with imaginary modes and those under 50 cm⁻¹ raised to that, which understates the entropy of what is loosely bound.", "°C": [200, 300, 400], "forward": {"rev-vdW-DF2_zero_point_change_to_the_top_eV": -0.08, "rev-vdW-DF2_prefactor_over_the_top_at_300_°C_per_s": "2.4e+13", "log10_rate_constant_per_s": {"rev-vdW-DF2": [7.5, 8.6, 9.4], "r²SCAN+rVV10": [6.7, 7.9, 8.8], "optB88-vdW": [8.0, 9.0, 9.8], "RPBE": [7.9, 8.9, 9.7], "range": [1.3, 1.1, 1.0], "range_without_RPBE": [1.3, 1.1, 1.0]}}, "backward": {"rev-vdW-DF2_zero_point_change_to_the_top_eV": -0.01, "rev-vdW-DF2_prefactor_over_the_top_at_300_°C_per_s": "4.4e+12", "log10_rate_constant_per_s": {"rev-vdW-DF2": [3.5, 5.1, 6.3], "r²SCAN+rVV10": [2.9, 4.6, 5.8], "optB88-vdW": [3.9, 5.4, 6.5], "RPBE": [3.0, 4.7, 5.9], "range": [1.0, 0.8, 0.7], "range_without_RPBE": [1.0, 0.8, 0.7]}}}, "in_rev-vdW-DF2": {"apart": {"CH2CH(CH2)O*": "C to 1 Ir (×2); O to 2 Ir", "CH2CHCH2*": "C to 1 Ir (×3)", "O*": "O to 2 Ir"}, "along_the_path": {"before": {"eV_against_the_top_on_the_structures_mesh": -0.64, "parting_C4–O9_Å": 1.47, "bonded": "C to 1 Ir (×2); O to 2 Ir"}, "top": {"eV_against_the_top_on_the_structures_mesh": 0.0, "parting_C4–O9_Å": 2.12, "bonded": "C to 1 Ir (×2); O to 2 Ir"}, "after": {"eV_against_the_top_on_the_structures_mesh": -0.85, "parting_C4–O9_Å": 2.9, "bonded": "C to 1 Ir (×2); O to 2 Ir"}}, "at_the_top": {"bonds_to_the_slab_Å": {"C1–Ir(s)": [2.14], "C6–Ir(s)": [2.14], "O9–Ir(s)": [1.97, 1.97]}, "own_bonds_Å": {"C1–H2": 1.11, "C1–H3": 1.09, "C1–C4": 1.45, "C4–H5": 1.09, "C4–C6": 1.45, "C6–H7": 1.11, "C6–H8": 1.09}, "bader_charge_e": -0.67, "bader_charges_e": {"C1": -0.13, "H2": 0.06, "H3": 0.04, "C4": 0.08, "H5": 0.08, "C6": -0.13, "H7": 0.06, "H8": 0.04, "O9": -0.78}, "work_function_eV": {"clean": 5.81, "with_it": 5.13}, "d_band_centre_of_the_bonded_atoms_when_clean_eV": -2.02, "largest_move_of_a_slab_atom_Å": 0.12, "wavenumbers_cm-1": "323i 125 160 170 356 403 418 419 450 515 579 700 860 915 951 1028 1033 1119 1173 1343 1384 1397 2893 2903 3033 3044 3054", "structure_Å": "C1 0.00 0.00 2.19; H2 -0.04 -1.08 2.43; H3 0.89 0.46 2.63; C4 -1.25 0.64 2.55; H5 -1.25 1.40 3.34; C6 -2.51 0.00 2.19; H7 -2.48 -1.08 2.43; H8 -3.40 0.47 2.62; O9 -1.25 2.44 1.44; Ir(s) 0.14 -0.18 0.06; Ir(s) -2.65 -0.18 0.06; Ir(s) -2.69 2.58 0.09; Ir(s) 0.18 2.58 0.09"}}, "run_times": ["a search for a fragment's poses with the learned potential PET-MAD (89 atoms): 1,125 s on 16 vCPUs (Intel Xeon).", "a search for a step's saddles with the learned potential PET-MAD (89 atoms): 759 s on 16 vCPUs (Intel Xeon).", "rev-vdW-DF2 search for a saddle and its ends in our DFT code, with the learned potential PET-MAD choosing the steps (89 atoms): 1,840 s on 16 vCPUs (Intel Xeon).", "rev-vdW-DF2 relaxation of a slab in our DFT code (80 atoms): 58 s on 16 vCPUs (Intel Xeon).", "rev-vdW-DF2 single point on a slab in our DFT code, with a search for lower electronic states, 3 runs (80 to 89 atoms): 29 to 1,361 s each on 16 vCPUs (AMD EPYC, Intel Xeon).", "r²SCAN+rVV10 single point on a slab in our DFT code, with a search for lower electronic states, 2 runs (80 to 89 atoms): 193 to 318 s each on 16 vCPUs (AMD EPYC, Intel Xeon).", "optB88-vdW single point on a slab in our DFT code, with a search for lower electronic states, 2 runs (80 to 89 atoms): 49 to 222 s each on 16 vCPUs (AMD EPYC, Intel Xeon).", "RPBE single point on a slab in our DFT code, with a search for lower electronic states, 2 runs (80 to 89 atoms): 56 to 171 s each on 16 vCPUs (AMD EPYC, Intel Xeon).", "searches for saddles and their ends with a learned potential, and not DFT (89 atoms): 19 s on one shared H100.", "rev-vdW-DF2 force constants of an adsorbate by finite differences in our DFT code, 2 runs (89 atoms): 1,692 to 1,923 s each on 16 vCPUs (Intel Xeon)."]}